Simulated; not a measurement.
{"formula": "Ba5Ta4O15", "space_group": "P-3m1", "property": "a calculation that gave no result", "of": {"calculation": "a search for hops in a learned potential", "settings": {"ion": "Ba", "by": "interstitial"}}, "method": {"name": "a search for hops in a learned potential, for the crystal as relaxed in r²SCAN", "program": "UPET 0.3.1, and the DFT code"}, "notes": ["The remaining notes are on the crystal's structure and ground state.", "In a wide-gap oxide of Ti, V, Nb, Ta, Mo or W, the gap in r²SCAN is typically 0 to 15% below the measured edge of absorption, by our tests.", "With spin–orbit coupling a gap in r²SCAN is usually too narrow, so it needn't be nearer the real one than the gap without."], "structure": {"cell": {"a": 5.8, "c": 11.85}, "sites": [["Ba", "1a", 0, 0, 0], ["Ba", "2d", "1/3", "2/3", 0.2114], ["Ba", "2d", "1/3", "2/3", 0.5681], ["Ta", "2c", 0, 0, 0.3137], ["Ta", "2d", "1/3", "2/3", 0.8962], ["O", "3e", 0.5, 0, 0], ["O", "6i", 0.1633, 0.8367, 0.3859], ["O", "6i", 0.1689, 0.8311, 0.8093]], "relaxed_in": "r²SCAN", "starting_structure": "a measured one from the Crystallography Open Database"}, "ground_state": {"method": "r²SCAN", "program": "dft", "energy_above_hull_meV_per_atom": 0, "magnetic_order": "none"}, "notes_on_the_results": {"notes": ["No barrier is given for interstitial Ba, since the search in the learned potential failed to reach the saddle of a hop that may decide the barrier, and a second search, in PET-OMat, gave no sound path either. So DFT had no sound path to calculate. The search ran in the learned potential PET-MAD, in a supercell of 72 atoms that repeats every 10.0 Å, with the crystal's lattice held. The interstitial and its saddles were then relaxed again in a cell of 216 atoms (15.5 Å), whose energies are given. The potential has no notion of charge. The interstitial is at (0.00, 0.36, 0.50), with 6 O at 2.35 to 2.71 Å and 2 Ta at 3.28 Å. Energies are counted from the interstitial's lowest form. The lowest hops are one in which 2 atoms move together, by 2.02 and 2.02 Å, with its saddle at 0.46 eV; one of 2.10 Å along a, at 0.66 eV. Of 4 candidate hops, 2 were followed to a saddle. As the potential relaxes them, without DFT, the hops that it followed to a saddle cross the crystal in the ab plane at 0.66 eV, which is at best an upper limit. That figure doesn't count as a value. Halfway along, and roughly relaxed by the potential in the smaller cell, one hop whose saddle wasn't reached lies at 0.63 eV. The search broke down there, so that is no result. The search was then repeated with PET-OMat as the potential. As the potential relaxes them, without DFT, the hops that it followed to a saddle cross the crystal in the ab plane at 1.02 eV, which is at best an upper limit. That figure doesn't count as a value. Halfway along, and roughly relaxed by the potential in the smaller cell, one hop whose saddle wasn't reached lies at 0.78 eV. The search broke down there, so that is no result. Every barrier, place, length and energy here, but the perfect crystal's, comes from structures that the learned potential relaxed and DFT didn't. Fixed settings of the search for hops, unless a run says otherwise: BFGS relaxes the defect's forms to 0.015 eV/Å or for 150 steps, whichever comes first. A band starts with 5 to 9 images between its ends, and has springs of 1 eV/Å² and the improved tangent. FIRE moves it to 0.3 eV/Å or for 25 steps, and then, with its top image climbing and looser limits for the others, to 0.04 eV/Å or for 80 steps. A band that passes a resting place is split there. A top image that hasn't settled is then moved on its own, by BFGS. A hop is given up if its ends relax to other places, if over 0.12 eV/Å is left on its top image, or if an atom jumps over 2.2 Å between images. In a larger cell BFGS relaxes each form and saddle to 0.01 eV/Å or for 110 steps, with a saddle kept from moving along its band. Any band still running 120 minutes into the search is stopped, and so is any relaxation at 180 minutes. Within one search, any second potential only recalculates the energies, with no atom moved, and its figures aren't given here."]}, "run_times": {"this_calculation": ["The learned potential PET-MAD, relaxations and nudged elastic bands for an interstitial's hops (73 atoms, at least 2 paths, minima and saddles relaxed again with 217 atoms): 8.9 min on 16 vCPUs (Intel Xeon).", "The learned potential PET-OMat, relaxations and nudged elastic bands for an interstitial's hops (73 atoms, at least 2 paths, minima and saddles relaxed again with 217 atoms): 2.6 min on 16 vCPUs (Intel Xeon).", "Together these used 3.1 vCPU-hours."]}}